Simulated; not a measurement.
{"formula": "Cs2RbGaO3", "space_group": "C2/m", "property": "band gap under pressure", "method": {"name": "r²SCAN, from cells of slightly less and more volume with the shape and atoms relaxed, at 0 K", "program": "dft", "known_error": "In our tests of r²SCAN on nine mostly stiff crystals without moments, the gap's dE/d ln V was on average 1.0 eV from the measured one and its dE/dP 7 meV per GPa, though a soft crystal's error per GPa can be many times that."}, "notes": ["The remaining notes are on the crystal's structure and ground state.", "The gap in r²SCAN is typically 20 to 30% too narrow, by our tests."], "caution": "Some of these results are doubtful; see the notes after them.", "structure": {"cell": {"a": 7.41, "b": 11.827, "c": 7.432, "beta": 105.67}, "sites": [["Cs", "4g", 0, 0.2343, 0], ["Cs", "4i", 0.1364, 0, 0.3442], ["Rb", "4h", 0, 0.2862, 0.5], ["Ga", "4i", 0.3543, 0, 0.8368], ["O", "4i", 0.3756, 0, 0.1011], ["O", "8j", 0.2449, 0.1286, 0.7142]], "relaxed_in": "r²SCAN", "starting_structure": "a calculated one, made by putting other elements into a structure from the Materials Project or the Crystallography Open Database and relaxing it with the learned potential PET-OMat"}, "values": {"gap_slope_with_pressure_meV_per_GPa": 149, "gap_slope_with_log_volume_eV": -5.01, "least_direct_gap_slope_with_log_volume_eV": -5.01, "hydrostatic_bulk_modulus_GPa": 33.5}, "ground_state": {"method": "r²SCAN", "program": "dft", "energy_above_hull_meV_per_atom": 10, "band_gap_eV": 3.3, "magnetic_order": "none"}, "notes_on_the_results": {"notes": ["With 2% less and more volume (steps of 0.02 in ln V), and the shape and atoms relaxed, the pressure changes by +0.71 and −0.63 GPa, which is a bulk modulus of 33.5 GPa. Each 1% of volume changes a by 0.28%, b by 0.49% and c by 0.28%, and the angles too.", "The r²SCAN gap changes by +100 meV when squeezed and by −100 meV when stretched, so dE/d ln V is −5.01 eV and dE/dP is 149.4 meV per GPa.", "The gap stays direct, so the least direct gap has nearly the same slope.", "Its elastic constants didn't settle whether the structure is mechanically stable, and these results are for it with its symmetry kept."]}, "run_times": {"this_property": ["r²SCAN relaxation in a fixed cell, 7 runs (14 atoms, 150 k-points): from 9 s (1 step) to 29 s (5 steps) on 16 vCPUs (Intel Xeon), summing to 2.4 min.", "r²SCAN single point with band energies, 2 runs (14 atoms, 30 k-points, bands at 24 k-points): 27 s each on 4 vCPUs (Intel Xeon).", "r²SCAN single point with band energies (14 atoms, 30 k-points, bands at 56 k-points): 4 s on 16 vCPUs (AMD EPYC).", "Together these used 42 vCPU-minutes."]}}